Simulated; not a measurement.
{"formula": "ErSeF", "space_group": "Pnma", "property": "effective masses", "method": {"name": "r²SCAN without spin–orbit coupling or phonons, as the bare bands' conductivity masses, averaged over each edge's carriers at 300 K", "program": "Our DFT code and BoltzTraP2 26.3.1", "known_error": "We have no test with 4f electrons in the core, and in our tests against HSE06 with spin–orbit coupling, r²SCAN's mean masses were 8% off for the electrons of 12 semiconductors and 13% off for the holes of nine, which were mostly too light."}, "notes": ["A carrier's mass is the harmonic mean over directions.", "The distance to the next band is the least at one k-point, among the states within 0.1 eV of the edge.", "Real 4f levels, which are left out, can lie within the gap, and then take the place of a band edge.", "The remaining notes are on the crystal's structure and ground state.", "A real form can lie above another if it is made at high pressure or temperature. DFT can also misrank two forms, as r²SCAN puts rutile above anatase, and hcp Co above bcc.", "Er is calculated as trivalent, with its 4f electrons held in the core, so their moment and levels are left out. Its PAW file is pslibrary's, regenerated with an added f projector that was set by agreement with VASP.", "The gap in r²SCAN is usually too narrow, but the 4f levels that are left out, above all Pr's and Tb's, can really lie inside a wide gap, and make the real one narrower still."], "caution": "The crystal's structure or ground state is in some doubt; see the notes after the results.", "values": {"electron_mass_mₑ": 0.72, "electron_masses_by_direction_mₑ": {"along b": 0.32, "along c": 1.8, "along a": 2.0}, "electron_density_of_states_mass_mₑ": 1.0, "effective_density_of_conduction_states_at_300_K_per_cm3": 2.6e+19, "conduction_bottom_at": "Γ", "distance_to_the_next_conduction_band_eV": 0.0, "hole_mass_mₑ": 0.56, "hole_masses_by_direction_mₑ": {"along b": 0.26, "along c": 1.2, "along a": 1.4}, "hole_density_of_states_mass_mₑ": 0.69, "effective_density_of_valence_states_at_300_K_per_cm3": 1.4e+19, "valence_top_at": "Γ", "distance_to_the_next_valence_band_eV": 0.01}, "structure": {"cell": {"a": 9.887, "b": 4.022, "c": 18.625}, "sites": [["Er", "4c", 0.0751, 0.25, 0.0807], ["Er", "4c", 0.0912, 0.25, 0.4163], ["Er", "4c", 0.2586, 0.25, 0.7381], ["Se", "4c", 0.3343, 0.25, 0.0143], ["Se", "4c", 0.335, 0.25, 0.3398], ["Se", "4c", 0.4969, 0.25, 0.8213], ["F", "4c", 0.1864, 0.25, 0.1952], ["F", "4c", 0.3515, 0.25, 0.6287], ["F", "4c", 0.5073, 0.25, 0.5338]], "relaxed_in": "r²SCAN", "starting_structure": "a measured one from the Crystallography Open Database"}, "ground_state": {"method": "r²SCAN", "program": "our DFT code", "energy_above_hull_meV_per_atom": 21, "magnetic_order_without_4f_moments": "none"}, "notes_on_the_results": {"notes": ["The remaining notes are on the crystal's structure and ground state.", "The crystal's relaxation moved far from the starting structure.", "The crystal lies 21 meV per atom above another structure of this formula, in space group Pnma too but with its atoms arranged differently."]}, "run_times": {"this_property": ["Our DFT code, r²SCAN single point with band energies, 6 runs (36 atoms, 12 k-points): from 20 s (bands at 24 k-points) to 2.0 min (bands at 320 k-points) on 16 vCPUs (AMD EPYC), summing to 6.5 min.", "BoltzTraP2, band interpolation and Boltzmann transport (36 atoms, 8 bands, 319 irreducible k-points): 9 s on 4 vCPUs (AMD EPYC).", "Together these used 1.7 vCPU-hours."]}}